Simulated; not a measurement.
{"formula": "VWIr2", "space_group": "Cmmm", "property": "orbital make-up of the electronic states", "method": {"name": "r²SCAN, with Löwdin's projections of the states", "program": "our DFT code", "known_error": "In our tests on 61 crystals, our DFT code and VASP agreed within 0.05 eV on a centre and 1 point on a share nine times in ten, but another choice of orbitals often changes a share by 10 to 60% of itself, and typically moves a centre by 0.1 eV, or by 0.3 for an early metal's d and 0.7 for a metal's p."}, "notes": ["Our DFT code projects the states on free atoms' orbitals, made orthogonal by Löwdin's method, and our own script averages over energy, so counts and shares are approximate.", "A shell's centre is the mean energy of the middle 80% of its filled states, over all its element's atoms, and its marks are the means around their 10% and 90% points. Its count includes its share of the bonds, so a formally empty shell has one too.", "Energies are from the Fermi level, and states are counted down to −12 eV, or −17 for V 3d and W 5d. A shell may have gaps between its marks, so its centre is a mean and needn't be a level. Weight in a distant band can pull a mark far out, and the centre too.", "Densities of states are of both spins, and are converged to about 5%, except beside narrow peaks and in dips. Those at the Fermi level are averaged over about 0.1 eV, so beside a steep edge they take in its tail.", "The rest of the states lies in shells that aren't named, such as most elements' outer s, or in no orbital, as between the atoms. Most metals' empty p shells aren't projected on, so their neighbours' counts and shares take in part of that weight.", "These states are calculated without spin–orbit coupling, which would split Ir 5d and W 5d."], "structure": {"cell": {"a": 5.483, "b": 7.605, "c": 2.748}, "sites": [["V", "2a", 0, 0, 0], ["W", "2b", 0.5, 0, 0], ["Ir", "4f", 0.25, 0.25, 0.5]], "relaxed_in": "r²SCAN", "starting_structure": "a calculated one from the Alexandria database"}, "values": {"filled_shells": {"V 3d": {"electrons_per_atom": 3.8, "centre_eV": -1.96, "lower_mark_eV": -5.2, "upper_mark_eV": -0.3}, "W 5d": {"electrons_per_atom": 4.9, "centre_eV": -3.24, "lower_mark_eV": -6.1, "upper_mark_eV": -0.6}, "Ir 5d": {"electrons_per_atom": 7.9, "centre_eV": -3.56, "lower_mark_eV": -5.9, "upper_mark_eV": -1.1}}, "states_at_the_fermi_level_per_eV_per_atom": 0.73, "mean_states_per_eV_per_atom_in_ranges_from_the_fermi_level": {"−1.5 to 0 eV": 1.02, "−0.3 to 0 eV": 0.89, "0 to 0.3 eV": 0.61, "0 to 1.5 eV": 0.77}, "shares_at_the_fermi_level_percent": {"V 3d": 39, "Ir 5d": 30, "W 5d": 22, "the rest": 9}, "states_at_the_fermi_level_per_eV_per_atom_of_its_element": {"V 3d": 1.14, "W 5d": 0.63, "Ir 5d": 0.44}}, "ground_state": {"method": "r²SCAN", "program": "our DFT code", "energy_above_hull_meV_per_atom": 38, "magnetic_order": "none"}, "notes_on_the_results": {"notes": ["Within 1.5 eV of the Fermi level the density of states, per eV and atom and averaged over about 0.1 eV, is highest (1.32) at +1.15 eV. Within 1.5 eV of the Fermi level it is lowest (0.43) at +0.70 eV."]}, "run_times": {"this_property": ["Our DFT code, r²SCAN single point with density of states (4 atoms, 832 k-points, 5,400-point k-mesh for the density of states): 44 s on 4 vCPUs (AMD EPYC)."]}}